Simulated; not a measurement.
{"formula": "Ti2CuIn", "space_group": "P4/mmm", "property": "electric field gradients and quadrupole couplings", "method": {"name": "r²SCAN", "program": "dft", "known_error": "In our tests on 74 crystals, none a known magnet or with a U, 83 quadrupole couplings lay typically 10% from the measured ones, but small ones can be far off, and in four salts with nearly degenerate d orbitals Fe's Mössbauer splittings were mostly 1.6 to 3 times too large."}, "notes": ["The gradients are for atoms at rest. Vzz is the tensor's principal value of largest size. A coupling is the size of eQVzz/h, for the isotope's tabulated quadrupole moment Q (Stone, IAEA, INDC(NDS)-0833, 2021).", "Spin–orbit coupling is left out, which can move the gradients at and beside In. In our tests it moved some heavy elements' by next to nothing, and Bi's in Bi₂Se₃ by over half.", "The gradients are those of the magnetic state, whose order, uneven filling of the orbitals or slight distortion can give a site a gradient or an asymmetry that the structure's symmetry forbids. Where it makes a site's atoms differ, the largest is given. An NQR line leaves out the hyperfine field of that order, which would split it.", "The remaining notes are on the crystal's structure and ground state.", "r²SCAN can give a metal moments that are too large, or that the real one lacks, and can choose the wrong order."], "caution": "Some of these results are doubtful; see the notes after them.", "structure": {"cell": {"a": 2.889, "c": 8.019}, "sites": [["Ti", "2g", 0, 0, 0.2175], ["Cu", "1c", 0.5, 0.5, 0], ["In", "1d", 0.5, 0.5, 0.5]], "relaxed_in": "r²SCAN", "starting_structure": "a calculated one from the Alexandria database"}, "values": {"sites": {"Ti": {"Vzz_1e21_V_per_m2": 1.39, "asymmetry": 0.0, "isotope": "49Ti", "quadrupole_coupling_size_MHz": 8.29, "highest_NQR_line_MHz": 1.78}, "Cu": {"Vzz_1e21_V_per_m2": -4.31, "asymmetry": 0.0, "Vzz_axis": "along c", "isotope": "63Cu", "quadrupole_coupling_size_MHz": 23.0, "highest_NQR_line_MHz": 11.5}, "In": {"Vzz_1e21_V_per_m2": -12.5, "asymmetry": 0.0, "isotope": "115In", "quadrupole_coupling_size_MHz": 234, "highest_NQR_line_MHz": 39.0}}}, "ground_state": {"method": "r²SCAN", "program": "dft", "energy_above_hull_meV_per_atom": 50, "magnetic_order": "antiferromagnetic"}, "notes_on_the_results": {"notes": ["By Löwdin's projections, Cu's d orbitals hold 9.64 electrons, and dxy + dx²−y² − (dxz + dyz)/2 − dz² is +0.01, with z along the axis of Vzz. These counts move charge from anions to cations, so they compare only between sites with like neighbours, and to about 0.03 electron. A positive imbalance makes Vzz more positive, but uneven p orbitals, which aren't counted, often outweigh it.", "At Ti and In, a coarser mesh of k-points may change the gradient by up to a quarter, or by 0.04 × 10²¹ V/m² where it is small.", "The remaining notes are on the crystal's structure and ground state.", "Another structure of this formula, one from Alexandria in space group I4/mmm, lies 13 meV per atom below the crystal."]}, "run_times": {"this_property": ["r²SCAN single point with electric field gradients, 2 runs (8 atoms, spin-polarised): 12 s (1,452 k-points) and 56 s (3,136 k-points) on 16 vCPUs.", "r²SCAN single point (8 atoms, 1,536 k-points, spin-polarised): 35 s on 16 vCPUs (Intel Xeon).", "Together these used 27 vCPU-minutes."]}}